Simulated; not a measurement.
{"formula": "TlCu2MnS4", "space_group": "I-42m", "property": "Bader charges", "method": {"name": "r²SCAN, with Bader's analysis of the density", "program": "our DFT code", "known_error": "In our tests on over 100 crystals, our DFT code's and VASP's mean charges of an element differed by 0.01 e in the median, and by about 0.3 e at most, in perchlorates, where our DFT code's match a calculation with all the electrons."}, "notes": ["A Bader charge is not an oxidation state: in a salt it's usually smaller, and in an alloy it also counts how the atoms share the space.", "Our own script averages the atoms' charges, and gives any maximum of the density on a bond between two like atoms of a non-metal or metalloid to those atoms.", "Electrons between the atoms, as in an electride, count as an atom's unless the density has a maximum there.", "The values leave out spin–orbit coupling.", "The remaining notes are on the crystal's structure and ground state.", "Without a U, r²SCAN can turn an insulating sulfide or selenide with moments into a metal, as r²SCAN did GaV₄S₈ in our tests, though most such metals had no gap in HSE06 either.", "r²SCAN can give a metal moments that are too large, or that the real one lacks, and can choose the wrong order."], "caution": "The crystal's structure or ground state is in some doubt; see the notes after the results.", "structure": {"cell": {"a": 5.487, "c": 10.889}, "sites": [["Tl", "2a", 0, 0, 0], ["Cu", "4d", 0, 0.5, 0.25], ["Mn", "2b", 0, 0, 0.5], ["S", "8i", 0.2325, 0.2325, 0.3611]], "relaxed_in": "r²SCAN", "starting_structure": "a calculated one from the Alexandria database"}, "values": {"mean_charges_e": {"Tl": 0.9, "Cu": 0.6, "Mn": 1.22, "S": -0.83}, "mean_basin_volumes_Å3": {"Tl": 23.3, "Cu": 13.6, "Mn": 13.3, "S": 25.0}}, "ground_state": {"method": "r²SCAN", "program": "our DFT code", "energy_above_hull_meV_per_atom": 30, "magnetic_order": "ferromagnetic"}, "notes_on_the_results": {"notes": ["The remaining notes are on the crystal's structure and ground state.", "The Mn ions lie on a symmetry axis and, by a rough count from the net moment, may have their d level partly filled. Uniform strains that split it led to no clearly lower state, but no run started from a Jahn–Teller distortion that alternates from ion to ion. So r²SCAN could have missed a gap that needs such a distortion, or an order of the orbitals or charges."]}, "run_times": {"this_property": ["Our DFT code, r²SCAN single point with Bader charges (8 atoms, 600 k-points, spin-polarised): 2.2 min on 4 vCPUs (Intel Xeon)."]}}